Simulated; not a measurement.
{"formula": "C6H20CuNiO16", "space_group": "P-1", "property": "Bader charges", "method": {"name": "r²SCAN+U+rVV10 (U = 2.4 eV on Ni), with Bader's analysis of the density", "program": "our DFT code", "known_error": "In our tests on over 100 crystals, our DFT code's and VASP's mean charges of an element differed by 0.01 e in the median, and by about 0.3 e at most, in perchlorates, where our DFT code's match a calculation with all the electrons."}, "notes": ["Sites are numbered by element in the order of the structure's list, and are given only where an element's atoms differ by 0.05 e or more.", "A Bader charge is not an oxidation state: in a salt it's usually smaller, and in an alloy it also counts how the atoms share the space.", "Our own script averages the atoms' charges, and gives any maximum of the density on a bond between two like atoms of a non-metal or metalloid to those atoms.", "The remaining notes are on the crystal's structure and ground state.", "r²SCAN binds monovalent Cu in oxides too weakly against divalent Cu and the metal, by about 0.1 eV for each Cu atom in our test against measurement. So it makes Cu₂O unstable against CuO and Cu, though the real one is stable.", "r²SCAN+U+rVV10 can choose the wrong magnetic order, or give one to a crystal that really has none."], "caution": "The crystal's structure or ground state is in some doubt; see the notes after the results.", "values": {"mean_charges_e": {"Cu": 1.3, "Ni": 1.42, "H": 0.53, "C": 1.13, "O": -1.26}, "charges_of_unlike_sites_e": {"H1": 0.08, "H2": 0.64, "H3": 0.64, "H4": 0.64, "H5": 0.12, "H6": 0.63, "H7": 0.64, "H8": 0.65, "H9": 0.63, "H10": 0.64, "C1": 1.72, "C2": -0.04, "C3": 1.72}, "mean_basin_volumes_Å3": {"Cu": 9.2, "Ni": 9.0, "H": 2.5, "C": 6.1, "O": 15.6}}, "structure": {"cell": {"a": 5.135, "b": 7.437, "c": 10.06, "alpha": 107.08, "beta": 97.59, "gamma": 97.21}, "sites": [["Cu", "1a", 0, 0, 0], ["Ni", "1b", 0, 0, 0.5], ["H", "2i", 0.1618, 0.5456, 0.3153], ["H", "2i", 0.2268, 0.9804, 0.7352], ["H", "2i", 0.2539, 0.9628, 0.2848], ["H", "2i", 0.2657, 0.3422, 0.6785], ["H", "2i", 0.2832, 0.4841, 0.1564], ["H", "2i", 0.2782, 0.2851, 0.8838], ["H", "2i", 0.308, 0.8039, 0.6273], ["H", "2i", 0.3393, 0.3112, 0.5255], ["H", "2i", 0.403, 0.8534, 0.3753], ["H", "2i", 0.4828, 0.177, 0.9443], ["C", "2i", 0.1221, 0.6261, 0.8654], ["C", "2i", 0.1558, 0.4278, 0.2199], ["C", "2i", 0.2934, 0.2783, 0.2586], ["O", "2i", 0.1637, 0.8808, 0.6422], ["O", "2i", 0.1971, 0.789, 0.9592], ["O", "2i", 0.2317, 0.8923, 0.3527], ["O", "2i", 0.2524, 0.1065, 0.1764], ["O", "2i", 0.2711, 0.5034, 0.845], ["O", "2i", 0.2936, 0.2452, 0.5929], ["O", "2i", 0.3024, 0.1595, 0.8897], ["O", "2i", 0.457, 0.3319, 0.3722]], "relaxed_in": "r²SCAN+U+rVV10 (U = 2.4 eV on Ni)", "starting_structure": "a measured one from the Crystallography Open Database"}, "ground_state": {"method": "r²SCAN+U+rVV10", "program": "our DFT code", "energy_above_hull_meV_per_atom": 46, "magnetic_order": "ferromagnetic", "kind_of_order_is_decided_in_this_method": false}, "notes_on_the_results": {"notes": ["The remaining notes are on the crystal's structure and ground state.", "The magnetic order is undecided, since the lowest states are too close to rank with confidence.", "The crystal has moments on Cu, which has no U, and in our tests on such compounds the gap in r²SCAN+U+rVV10 was typically a third of HSE06's."]}, "run_times": {"this_property": ["Our DFT code, r²SCAN+U+rVV10 single point with Bader charges (44 atoms, 128 k-points, spin-polarised): 1.9 min on 16 vCPUs (AMD EPYC)."]}}